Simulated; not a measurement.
{"formula": "GdRhZn", "space_group": "Pnma", "property": "magnetic moments under pressure", "method": {"name": "r²SCAN, from cells of slightly less and more volume with the shape and atoms relaxed, at 0 K", "program": "dft", "known_error": "In our tests of r²SCAN on three strongly magnetic metals, the net moment's fall with pressure was within 12% of the measured one in two of them, but three times too small in YFe₂, and in 29 crystals whose d ln m/d ln V was 1 or more, another meta-GGA found no magnetic order in half, and typically differed by a factor of two in the rest."}, "notes": ["The remaining notes are on the crystal's structure and ground state.", "r²SCAN can choose the wrong magnetic order in a metal."], "caution": "The crystal's structure or ground state is in some doubt; see the notes after the results.", "structure": {"cell": {"a": 6.966, "b": 4.034, "c": 8.089}, "sites": [["Gd", "4c", 0.038, 0.25, 0.1853], ["Rh", "4c", 0.2577, 0.25, 0.8783], ["Zn", "4c", 0.136, 0.25, 0.5633]], "relaxed_in": "r²SCAN", "starting_structure": "a calculated one from the Materials Project"}, "values": {"log_moment_slope_with_log_volume": 0.04, "hydrostatic_bulk_modulus_GPa": 106}, "ground_state": {"method": "r²SCAN", "program": "dft", "energy_above_hull_meV_per_atom": 0, "magnetic_order": "antiferromagnetic", "kind_of_order_is_decided_in_this_method": false}, "notes_on_the_results": {"notes": ["With 2% less and more volume (steps of 0.02 in ln V), and the shape and atoms relaxed, in the same magnetic order, the pressure changes by +2.21 and −2.02 GPa, which is a bulk modulus of 106 GPa. Each 1% of volume changes a by 0.38%, b by 0.34% and c by 0.28%.", "The integral of the spin density's size, which is 2.44 μB per atom, changes by −0.08% when squeezed and by +0.08% when stretched, so d ln m/d ln V is 0.04.", "The remaining notes are on the crystal's structure and ground state.", "The magnetic order is undecided, since the lowest states are too close to rank with confidence."]}, "run_times": {"this_property": ["r²SCAN relaxation in a fixed cell, 7 runs (24 atoms, 200 k-points, spin-polarised): from 77 s (1 step) to 3.9 min (3 steps) on 16 vCPUs, summing to 16 min."]}}